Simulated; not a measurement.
{"formula": "LiBa4Ta3O12", "space_group": "P6_3mc", "property": "the electronic and static permittivities, Born charges and optical vibrations at Γ", "method": {"name": "the dielectric response, starting from the crystal as relaxed in PBE+D3", "program": "our DFT code", "run_in": "PBE+D3", "as_run": ["Our DFT code calculated the response to a field and the vibrations at Γ by perturbation theory in PBE+D3, for the relaxed crystal."], "by_quantity": ["birefringence: PBE+D3, of the electrons alone, at long wavelengths; in size", "refractive index: PBE+D3, of the electrons alone, at long wavelengths"], "in_general": "Perturbation theory gives the electronic permittivity and, except in most magnets, the Born charges. Where it can't take the ground state's functional, another stands in. Harmonic vibrations give the ions' part. Against measurements, r²SCAN's electronic permittivity was typically 5% off (HSE06's 2%), at worst 31% high or 66% low, and the top frequency 3%. Across 120 crystals, r²SCAN's static permittivity was typically 4% off below 20, and 21% above. Our DFT code gives the electrons' response and force constants. A repeat uses VASP. Our own scripts take slopes where runs give only forces or Berry phases, impose symmetry and sum rules, find the modes, and apply Gonze and Lee's formulas."}, "notes": ["Our DFT code calculated the response to a field and the vibrations at Γ by perturbation theory in PBE+D3, for the relaxed crystal."], "structure": {"cell": {"a": 5.797, "c": 19.136}, "sites": [["Li", "2a", 0, 0, 0.0238], ["Ba", "2a", 0, 0, 0.1861], ["Ba", "2b", "1/3", "2/3", 0.0442], ["Ba", "2b", "1/3", "2/3", 0.4419], ["Ba", "2b", "1/3", "2/3", 0.8204], ["Ta", "2a", 0, 0, 0.3802], ["Ta", "2b", "1/3", "2/3", 0.25], ["Ta", "2b", "1/3", "2/3", 0.6231], ["O", "6c", 0.1688, 0.8312, 0.3108], ["O", "6c", 0.1725, 0.8275, 0.571], ["O", "6c", 0.1602, 0.8398, 0.9324], ["O", "6c", 0.4991, 0.5009, 0.1926]], "relaxed_in": "PBE+D3", "starting_structure": "a measured one from the Crystallography Open Database"}, "values": {"electronic_permittivity": 4.68, "static_permittivity": 40.4, "refractive_index": 2.163, "birefringence": 0.067, "lowest_optical_vibration_at_Γ_in_cm⁻¹": 34, "highest_vibration_at_Γ_without_the_longitudinal_shift_in_cm⁻¹": 830, "highest_vibration_at_Γ_with_the_longitudinal_shift_in_cm⁻¹": 830}, "notes_on_the_results": {"notes": ["Electronic permittivity ε∞, with the ions held: 4.78 in the plane of a and b and 4.49 along c, with a mean of 4.68. Well below the gap and above the vibrations, the mean gives a refractive index of 2.163, and the birefringence is 0.067, with the lower index for a field along c.", "Born charges in e, as means over directions, with their range over an element's sites: Li +1.28, Ba +2.72 to +3.11, Ta +6.17 to +7.22, O −2.91 to −2.44.", "Static permittivity, with the ions free and the cell held: 46.9 in the plane of a and b and 27.4 along c, with a mean of 40.4. Of the 35.7 that the ions add to the mean, 11.9 comes from the vibration at 177 cm⁻¹ (kinetic energy 71% O and 26% Ta), 7.28 from that at 124 cm⁻¹ (65% Ba, 20% O and 14% Ta) and 5.10 from that at 79 cm⁻¹ (77% Ba and 13% O). The polar vibrations' mean frequency, weighted by what each adds and taken over inverse squares, is 127 cm⁻¹.", "Optical vibrations at Γ, without the longitudinal shift, run from 34 to 830 cm⁻¹, and number 117. The lowest one's kinetic energy is 50% Ta, 34% Ba and 16% O, and the highest one's 99% O. With the field that a long polar wave brings, the polar vibrations reach 828 cm⁻¹ at most, so the highest frequency is still the 830 of one that isn't polar."]}, "run_times": {"this_calculation": ["Our DFT code, PBE+D3 DFPT Γ-point phonons, permittivity and Born charges with their ground state (40 atoms, 32 k-points, 72-point k-mesh for the field's response in a reduced basis): 33 min on 16 vCPUs (AMD EPYC)."]}}